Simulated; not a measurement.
{"formula": "Sc3Te", "space_group": "Pnma", "property": "orbital make-up of the electronic states", "method": {"name": "r²SCAN, with Löwdin's projections of the states", "program": "our DFT code", "known_error": "In our tests on 61 crystals, our DFT code and VASP agreed within 0.05 eV on a centre and 1 point on a share nine times in ten, but another choice of orbitals often changes a share by 10 to 60% of itself, and typically moves a centre by 0.1 eV, or by 0.3 for an early metal's d and 0.7 for a metal's p."}, "notes": ["Our DFT code projects the states on free atoms' orbitals, made orthogonal by Löwdin's method, and our own script averages over energy, so counts and shares are approximate.", "A shell's centre is the mean energy of the middle 80% of its filled states, over all its element's atoms, and its marks are the means around their 10% and 90% points. Its count includes its share of the bonds, so a formally empty shell has one too.", "Energies are from the Fermi level, and states are counted down to −17 eV. A shell may have gaps between its marks, so its centre is a mean and needn't be a level. Weight in a distant band can pull a mark far out, and the centre too.", "Densities of states are of both spins, and are converged to about 5%, except beside narrow peaks and in dips. Those at the Fermi level are averaged over about 0.1 eV, so beside a steep edge they take in its tail.", "The rest of the states lies in shells that aren't named, such as most elements' outer s, or in no orbital, as between the atoms. Most metals' empty p shells aren't projected on, so their neighbours' counts and shares take in part of that weight.", "The d shell of Sc is wide enough to take in part of the neighbours' states, so its weight in the filled states and at the Fermi level can be too high.", "These states are calculated without spin–orbit coupling, which would split Te 5p."], "caution": "The crystal's structure or ground state is in some doubt; see the notes after the results.", "values": {"filled_shells": {"Sc 3d": {"electrons_per_atom": 2.0, "centre_eV": -1.15, "lower_mark_eV": -4.8, "upper_mark_eV": -0.2}, "Te 5s": {"electrons_per_atom": 1.7, "centre_eV": -12.9, "lower_mark_eV": -13.2, "upper_mark_eV": -11.4}, "Te 5p": {"electrons_per_atom": 4.5, "centre_eV": -4.74, "lower_mark_eV": -5.8, "upper_mark_eV": -3.2}}, "states_at_the_fermi_level_per_eV_per_atom": 0.39, "mean_states_per_eV_per_atom_in_ranges_from_the_fermi_level": {"−1.5 to 0 eV": 1.01, "−0.3 to 0 eV": 0.86, "0 to 0.3 eV": 0.71, "0 to 1.5 eV": 1.01}, "shares_at_the_fermi_level_percent": {"Sc 3d": 87, "Te 5p": 1, "the rest": 12}, "states_at_the_fermi_level_per_eV_per_atom_of_its_element": {"Sc 3d": 0.45, "Te 5s": 0.003, "Te 5p": 0.016}}, "structure": {"cell": {"a": 6.826, "b": 9.192, "c": 6.184}, "sites": [["Sc", "4c", 0.0169, 0.25, 0.1553], ["Sc", "8d", 0.1999, 0.0372, 0.6196], ["Te", "4c", 0.3775, 0.25, 0.9012]], "relaxed_in": "r²SCAN", "starting_structure": "a calculated one from the Alexandria database"}, "ground_state": {"method": "r²SCAN", "program": "our DFT code", "energy_above_hull_meV_per_atom": 50, "magnetic_order": "antiferromagnetic"}, "notes_on_the_results": {"notes": ["Within 1.5 eV of the Fermi level the density of states, per eV and atom and averaged over about 0.1 eV, is highest (1.64) at +1.40 eV. Within 1.5 eV of the Fermi level it is lowest (0.39) at the Fermi level.", "The remaining notes are on the crystal's structure and ground state.", "Another structure of this formula, one from Alexandria in space group Cmcm, lies 30 meV per atom below the crystal.", "DFT often gives a metal weak moments that the real one lacks, so this one's may not be real."]}, "run_times": {"this_property": ["Our DFT code, r²SCAN single point with density of states (16 atoms, 120 k-points, 770-point k-mesh for the density of states, spin-polarised): 2.8 min on 16 vCPUs (AMD EPYC)."]}}